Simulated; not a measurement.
{"formula": "AgGaI4", "space_group": "I-4", "property": "spin–orbit splittings at the band edges", "method": {"name": "r²SCAN with spin–orbit coupling", "program": "dft", "known_error": "In our tests on 11 semiconductors with no atom heavier than tellurium, r²SCAN's split-off energies were typically 5% under the measured ones (in Carrier and Wei, arXiv:cond-mat/0403409), while its gaps are usually too narrow, and its spin splittings have had only one test against measurement (Sakano et al., arXiv:1205.3005)."}, "notes": ["The bands, and so the gap, were made self-consistent with spin–orbit coupling, with no atom moved.", "Coordinates of k are in the reciprocal axes of the conventional cell.", "The remaining notes are on the crystal's structure and ground state.", "r²SCAN+rVV10 puts Cu's and Ag's filled d levels too high, so such a compound's gap is typically 1 to 2 eV too narrow, and can close.", "With spin–orbit coupling a gap in r²SCAN+rVV10 is usually too narrow, so it needn't be nearer the real one than the gap without."], "values": {"r²SCAN_gap_without_the_coupling_eV": 2.66, "r²SCAN_gap_with_the_coupling_eV": 2.39, "valence_top_at": "Γ", "conduction_bottom_at": "near k = (0.01, 0, 1)", "valence_split_off_energy_eV": 0.79, "valence_spin_splitting_meV": 0, "valence_spin_splitting_coefficient_α_eV_Å": 0.12, "conduction_spin_splitting_meV": 3, "conduction_spin_splitting_coefficient_α_eV_Å": 0.12}, "structure": {"cell": {"a": 6.291, "c": 11.616}, "sites": [["Ag", "2a", 0, 0, 0], ["Ga", "2c", 0, 0.5, 0.25], ["I", "8g", 0.2198, 0.2409, 0.3727]], "relaxed_in": "r²SCAN+rVV10", "starting_structure": "a calculated one, made by putting other elements into a structure from the Materials Project or the Crystallography Open Database and relaxing it with the learned potential PET-OMat"}, "ground_state": {"method": "r²SCAN+rVV10", "program": "dft", "energy_above_hull_meV_per_atom": 0, "magnetic_order": "none"}, "notes_on_the_results": {"notes": ["Without the coupling, the valence edge at Γ has three levels within 13 meV. With it, the second pair of levels there lies 33 meV lower than the first, and the third 808 meV lower. That fits one threefold level which the crystal field has split, with a split-off energy of 791 meV, though the levels' orbitals weren't examined.", "Without the coupling, the conduction edge isn't a threefold level that lies clear of the other bands, so it gets no split-off energy.", "Spins at the valence edge: the band's two branches lie within 1 meV of each other. Near Γ they part by 2αk, with a linear coefficient α of 0.12 eV Å across [0 0 1] and next to nothing along it. The spins turn the opposite way to k as k goes round the point, in Dresselhaus's pattern. Their component along any one axis makes up at most 50% of their squared length, with each direction of k weighted by its splitting squared. Rashba's pattern makes up 0% of the spins' squared length, with the same weights.", "Spins at the conduction edge: the band's two branches lie 3.4 meV apart. The edge lies 0.014 Å⁻¹ from the zone-boundary point k = (0, 0, 1), where time reversal makes them meet, and under 1 meV lower than the band there. Near that point they part by 2αk, with a linear coefficient α of 0.12 eV Å across [0 0 1] and next to nothing along it. The spins turn the opposite way to k as k goes round the point, in Dresselhaus's pattern. Their component along any one axis makes up at most 50% of their squared length, with each direction of k weighted by its splitting squared. Rashba's pattern makes up 0% of the spins' squared length, with the same weights."]}, "run_times": {"this_property": ["r²SCAN single point, 2 runs (6 atoms): 4 s (36 k-points) and 13 s (200 k-points) on 4 vCPUs (AMD EPYC).", "r²SCAN single point with band energies, 2 runs (6 atoms, 36 k-points): 18 s (bands at 42 k-points) and 23 s (bands at 62 k-points) on 4 vCPUs (AMD EPYC).", "r²SCAN+SOC single point with band energies (6 atoms, 36 k-points, with a search for the band edges over many further k-points): 19 s on 16 vCPUs (AMD EPYC).", "Together these used 8.9 vCPU-minutes."]}}